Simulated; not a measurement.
{"formula": "Y6CP2", "space_group": "P2_1/c", "property": "Bader charges", "method": {"name": "r²SCAN, with Bader's analysis of the density", "program": "our DFT code", "known_error": "In our tests on over 100 crystals, our DFT code's and VASP's mean charges of an element differed by 0.01 e in the median, and by about 0.3 e at most, in perchlorates, where our DFT code's match a calculation with all the electrons."}, "notes": ["Sites are numbered by element in the order of the structure's list, and are given only where an element's atoms differ by 0.05 e or more.", "A Bader charge is not an oxidation state: in a salt it's usually smaller, and in an alloy it also counts how the atoms share the space.", "Our own script averages the atoms' charges, and gives any maximum of the density on a bond between two like atoms of a non-metal or metalloid to those atoms.", "Electrons between the atoms, as in an electride, count as an atom's unless the density has a maximum there.", "The remaining notes are on the crystal's structure and ground state.", "r²SCAN can give a metal moments that are too large, or that the real one lacks, and can choose the wrong order."], "values": {"mean_charges_e": {"Y": 1.14, "C": -2.39, "P": -2.22}, "charges_of_unlike_sites_e": {"Y1": 1.18, "Y2": 0.92, "Y3": 1.31}, "mean_basin_volumes_Å3": {"Y": 22.0, "C": 19.9, "P": 32.1}}, "structure": {"cell": {"a": 6.341, "b": 7.289, "c": 11.071, "beta": 122.25}, "sites": [["Y", "4e", 0.0979, 0.0349, 0.2442], ["Y", "4e", 0.2096, 0.6956, 0.0609], ["Y", "4e", 0.3806, 0.1727, 0.0584], ["C", "2a", 0, 0, 0], ["P", "4e", 0.3213, 0.1225, 0.7591]], "relaxed_in": "r²SCAN", "starting_structure": "a calculated one from the Alexandria database"}, "ground_state": {"method": "r²SCAN", "program": "our DFT code", "energy_above_hull_meV_per_atom": 38, "magnetic_order": "ferromagnetic", "kind_of_order_is_decided_in_this_method": false}, "run_times": {"this_property": ["Our DFT code, r²SCAN single point with Bader charges (18 atoms, 224 k-points, spin-polarised): 3.0 min on 16 vCPUs (Intel Xeon)."]}}